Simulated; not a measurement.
{"formula": "KNaRuF6", "space_group": "P-31c", "property": "relaxed structure and formation energy", "method": {"name": "r²SCAN", "program": "dft", "known_error": "On oxides and halides in our tests, it missed measured formation enthalpies by 0.07 eV per atom and volumes by 1% on average. Its competing phases and elements may have used any of our builds. Put on one zero, their energies agreed within 0.13 meV per atom in nine of ten, but about one magnetic run in fifty ended in another state."}, "notes": ["A learned potential took the relaxation's first steps, and DFT finished it. No distortion of lower symmetry was looked for, except any that an order of spins or orbitals brings, so the crystal may be unstable against one.", "The hull is built from a list of measured and predicted phases of these elements, in the same method. Most of those were relaxed by a learned potential and then loosely by DFT, which in a few left the potential's cell as it was.", "In our tests the cohesive energies of 22 transition metals missed by 0.4 eV per atom on average, and a compound carries its elements' errors in proportion.", "The formation energy is relative to bcc K, bcc Na, hcp Ru and F₂ molecules.", "Our list of phases has no other structure of this formula, so none was compared.", "The calculation leaves out spin–orbit coupling, which is strong on Ru, and can change or remove the moments, and with them the order and any gap.", "r²SCAN can choose the wrong magnetic order, or give one to a crystal that really has none."], "caution": "Some of these results are doubtful; see the notes after them.", "values": {"formation_energy_eV_per_atom": -2.541, "energy_above_hull_meV_per_atom": 21, "cohesive_energy_eV_per_atom": 4.04, "band_gap_eV": 0.66, "gap_is_direct": true, "least_direct_gap_eV": 0.66, "density_g_per_cm3": 3.04, "volume_Å3_per_atom": 16.84, "magnetic_order": "ferromagnetic", "kind_of_order_is_decided_in_this_method": false, "net_moment_μB_per_formula_unit": 2.0, "dimensions_of_bonding": 3, "is_polar": false, "nearest_neighbours_Å": {"Ru–F": 1.93, "Na–F": 2.3, "K–F": 2.65}, "neighbours": {"K": "6 F at 2.65 Å [KF₆ octahedron, angles 86 to 94°]", "Na": "6 F at 2.30 Å [NaF₆ octahedron, angles 71 to 99°]", "Ru": "6 F at 1.93 Å [RuF₆ octahedron]", "F": "1 Ru at 1.93 Å, 1 Na at 2.30 Å and 1 K at 2.65 Å"}, "shortest_distances_of_other_pairs_Å": {"Na–Ru": 3.27}, "lowest_mixture_of_other_formulas": [{"formula": "K2RuF6", "space_group": "P-3m1", "share_of_atoms": 0.5, "formation_energy_eV_per_atom": -2.597, "structure_is_by_analogy": true}, {"formula": "Na2RuF6", "space_group": "P4_2/mnm", "share_of_atoms": 0.5, "formation_energy_eV_per_atom": -2.527, "structure_is_by_analogy": true}], "energy_above_that_mixture_meV_per_atom": 21}, "structure": {"cell": {"a": 5.656, "c": 10.941}, "sites": [["K", "2b", 0, 0, 0], ["Na", "2c", "1/3", "2/3", 0.25], ["Ru", "2d", "2/3", "1/3", 0.25], ["F", "12i", 0.0487, 0.391, 0.6496]], "relaxed_in": "r²SCAN", "before_relaxation": {"source": "a calculated one from the Alexandria database", "space_group": "P-31c", "cell": {"a": 5.802, "c": 10.802}, "sites": [["K", "2b", 0, 0, 0], ["Na", "2c", "1/3", "2/3", 0.25], ["Ru", "2d", "2/3", "1/3", 0.25], ["F", "12i", 0.0494, 0.3927, 0.6482]]}}, "notes_on_the_results": {"notes": ["Another state ties with parallel spins, which are shown by convention.", "The lowest orders that were compared lie within 1 meV per magnetic atom of each other, so in this method the crystal would order only below about 10 K, if at all, unless other pairs of spins couple more strongly.", "Through its 6 F, Na shares edges with 3 Ru. Through its 6 F, Ru shares edges with 3 Na. That count leaves out K.", "The magnetic order is undecided, since the lowest states are too close to rank with confidence.", "A distortion to a lower symmetry strains the crystal by up to 0.8% and shifts atoms by up to 0.03 Å, which is averaged out in the structure that is given. Before that averaging, Ru has 6 F (4 at 1.92 and 2 at 1.95 Å).", "The band gap is direct, at M. Both edges of the gap belong to the minority spin.", "Without a U, the gap in r²SCAN of a compound with moments on an open d shell can be several times too narrow."]}, "run_times": {"relaxation_and_ground_state": ["The learned potential PET-MAD, first guess at the structure, which DFT may not use (18 atoms): 16 s on 4 vCPUs (Intel Xeon).", "r²SCAN single point, 4 runs (18 atoms, spin-polarised): from 14 s (75 k-points, light settings) to 60 s (108 k-points, light settings) on 4 vCPUs (AMD EPYC), summing to 2.0 min.", "r²SCAN single point, 3 runs (spin-polarised): from 14 s (18 atoms, 144 k-points, light settings) to 24 s (18 atoms, 405 k-points) on 16 vCPUs (AMD EPYC), summing to 61 s.", "r²SCAN relaxation (18 atoms, 196 k-points, spin-polarised, 4 steps): 54 s on 16 vCPUs (AMD EPYC).", "r²SCAN single point (18 atoms, 108 k-points, light settings): 9 s on 4 vCPUs (AMD EPYC).", "r²SCAN single point, 17 runs (spin-polarised): from 6 s (18 atoms, 60 k-points, light settings) to 33 s (36 atoms, 72 k-points) on 16 vCPUs (AMD EPYC), summing to 4.7 min.", "r²SCAN relaxation, 2 runs (spin-polarised): 25 s (18 atoms, 60 k-points, 9 steps) and 51 s (36 atoms, 40 k-points, 6 steps) on 16 vCPUs (AMD EPYC).", "r²SCAN single point with band energies, 2 runs (18 atoms, 147 k-points, spin-polarised): 15 s (bands at 18 k-points) and 32 s (bands at 131 k-points) on 16 vCPUs (AMD EPYC).", "Together these used 2.5 vCPU-hours."]}}